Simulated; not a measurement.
{"formula": "Y2Si(PO4)2(P2O7)", "space_group": "P2_12_12", "property": "phonon spectrum", "method": {"name": "harmonic phonons by finite displacements in r²SCAN", "program": "Our DFT code for the forces and phonopy 4.13 for the dynamical matrices, with our own scripts for the force constants, their interpolation and the sums", "known_error": "In our tests of r²SCAN, 11 of 136 crystals with a measured structure had an imaginary mode, and in 7 crystals whose lowest mode was at 20i to 73i cm⁻¹, VASP's lay within 9 cm⁻¹ of it. Those tests had phonopy's usual interpolation, and not this one, which hasn't been tested against measurement. It's least sure for the softest sound waves, which it can make too stiff or too soft, above all in layers, chains or molecules."}, "notes": ["The LO–TO splitting is from Born charges and ε∞ found by perturbation theory in our DFT code with r²SCAN.", "The optical frequencies at Γ are without the shift of the longitudinal modes.", "The zone's boundary is listed only where a wave doubles the cell.", "A negative frequency is an imaginary one.", "Wavevectors q are in the reciprocal axes of the conventional cell.", "The remaining notes are on the crystal's structure and ground state.", "The gap in r²SCAN is typically 20 to 30% too narrow, by our tests."], "caution": "Some of these results are doubtful; see the notes after them.", "structure": {"cell": {"a": 7.008, "b": 16.356, "c": 5.461}, "sites": [["Y", "4c", 0.0938, 0.2837, 0.1324], ["Si", "2a", 0, 0, 0.5374], ["P", "4c", 0.088, 0.1692, 0.686], ["P", "4c", 0.1349, 0.4273, 0.6507], ["O", "2b", 0, 0.5, 0.5707], ["O", "4c", 0.0717, 0.0726, 0.7176], ["O", "4c", 0.0773, 0.7922, 0.8308], ["O", "4c", 0.0871, 0.1856, 0.4153], ["O", "4c", 0.093, 0.3981, 0.9033], ["O", "4c", 0.1226, 0.3656, 0.4512], ["O", "4c", 0.1645, 0.97, 0.3504], ["O", "4c", 0.2354, 0.6986, 0.1749]], "relaxed_in": "r²SCAN", "starting_structure": "a calculated one from the Materials Project"}, "values": {"has_imaginary_modes": null, "highest_frequency_cm-1": 1321, "optical_frequencies_at_gamma_cm-1": [21, 24, 62, 70, 76, 79, 86, 90, 92, 94, 100, 103, 103, 104, 112, 113, 122, 130, 133, 136, 147, 153, 159, 170, 173, 176, 183, 188, 192, 194, 206, 207, 212, 223, 227, 234, 237, 237, 239, 245, 256, 263, 265, 276, 278, 284, 299, 303, 317, 322, 325, 331, 335, 337, 342, 358, 367, 378, 381, 384, 385, 408, 410, 413, 415, 449, 450, 462, 465, 475, 475, 477, 487, 493, 498, 519, 520, 528, 529, 537, 549, 558, 560, 573, 574, 628, 629, 634, 636, 644, 655, 715, 717, 758, 758, 769, 770, 810, 811, 973, 1002, 1007, 1013, 1013, 1026, 1028, 1041, 1059, 1060, 1063, 1067, 1068, 1069, 1123, 1145, 1145, 1153, 1156, 1159, 1164, 1165, 1169, 1204, 1208, 1225, 1228, 1234, 1235, 1240], "highest_longitudinal_frequency_at_gamma_cm-1": 1319, "frequencies_at_zone_boundary_cm-1": {"q = (0, 1/2, 0)": [-9, -9, 34, 34, 57, 57, 64, 64, 80, 80, 90, 90, 93, 93, 103, 103, 109, 109, 119, 119, 126, 126, 147, 147, 163, 163, 172, 172, 173, 173, 182, 182, 200, 200, 218, 218, 224, 224, 238, 238, 242, 242, 250, 250, 266, 266, 280, 280, 297, 297, 312, 312, 326, 326, 332, 332, 343, 343, 362, 362, 379, 379, 387, 387, 411, 411, 414, 414, 450, 450, 469, 469, 476, 476, 486, 486, 496, 496, 521, 521, 534, 534, 547, 547, 563, 563, 574, 574, 628, 628, 637, 637, 651, 651, 716, 716, 759, 759, 772, 772, 810, 810, 1003, 1003, 1013, 1013, 1022, 1022, 1035, 1035, 1062, 1062, 1064, 1064, 1069, 1069, 1145, 1145, 1150, 1150, 1161, 1161, 1165, 1165, 1206, 1206, 1225, 1225, 1234, 1234, 1241, 1241], "q = (1/2, 0, 0)": [31, 31, 61, 61, 70, 70, 80, 80, 90, 90, 102, 102, 109, 109, 116, 116, 122, 122, 130, 130, 143, 143, 153, 153, 161, 161, 173, 173, 185, 185, 196, 196, 198, 198, 214, 214, 222, 222, 227, 227, 255, 255, 267, 267, 272, 272, 275, 275, 280, 280, 288, 288, 300, 300, 344, 344, 350, 350, 355, 355, 373, 373, 394, 394, 411, 411, 437, 437, 450, 450, 464, 464, 468, 468, 486, 486, 489, 489, 512, 512, 531, 531, 546, 546, 551, 551, 589, 589, 632, 632, 633, 633, 658, 658, 691, 691, 769, 769, 788, 788, 796, 796, 978, 978, 1006, 1006, 1047, 1047, 1054, 1054, 1058, 1058, 1067, 1067, 1126, 1126, 1129, 1129, 1150, 1150, 1155, 1155, 1164, 1164, 1187, 1187, 1206, 1206, 1229, 1229, 1233, 1233], "q = (0, 0, 1/2)": [33, 46, 47, 58, 66, 70, 77, 91, 93, 98, 104, 104, 105, 109, 117, 120, 123, 126, 128, 128, 131, 133, 144, 148, 149, 149, 167, 173, 176, 184, 189, 194, 199, 201, 204, 206, 211, 218, 230, 243, 243, 247, 250, 254, 258, 263, 283, 284, 287, 292, 307, 310, 319, 320, 326, 336, 338, 346, 347, 353, 374, 377, 385, 388, 407, 412, 418, 419, 450, 450, 457, 465, 473, 480, 485, 491, 495, 498, 515, 524, 526, 531, 535, 542, 551, 555, 579, 582, 623, 632, 634, 636, 636, 642, 713, 716, 755, 757, 767, 767, 830, 830, 978, 984, 1007, 1007, 1015, 1020, 1021, 1038, 1055, 1059, 1061, 1061, 1066, 1066, 1107, 1109, 1150, 1152, 1156, 1163, 1163, 1167, 1181, 1186, 1190, 1196, 1267, 1279, 1304, 1321], "q = (0, 1/2, 1/2)": [38, 38, 59, 59, 76, 76, 79, 79, 89, 89, 105, 105, 108, 108, 119, 119, 126, 126, 128, 128, 130, 130, 143, 143, 148, 148, 170, 170, 180, 180, 192, 192, 200, 200, 211, 211, 218, 218, 225, 225, 246, 246, 254, 254, 263, 263, 286, 286, 287, 287, 309, 309, 320, 320, 329, 329, 344, 344, 349, 349, 375, 375, 388, 388, 408, 408, 420, 420, 450, 450, 460, 460, 481, 481, 484, 484, 496, 496, 521, 521, 526, 526, 539, 539, 553, 553, 581, 581, 631, 631, 634, 634, 637, 637, 714, 714, 756, 756, 767, 767, 830, 830, 981, 981, 1007, 1007, 1016, 1016, 1031, 1031, 1058, 1058, 1060, 1060, 1066, 1066, 1108, 1108, 1151, 1151, 1159, 1159, 1166, 1166, 1183, 1183, 1194, 1194, 1272, 1272, 1313, 1313], "q = (1/2, 1/2, 0)": [40, 40, 60, 60, 65, 65, 79, 79, 97, 97, 98, 98, 110, 110, 111, 111, 125, 125, 131, 131, 140, 140, 152, 152, 169, 169, 177, 177, 179, 179, 190, 190, 199, 199, 211, 211, 219, 219, 237, 237, 259, 259, 263, 263, 271, 271, 275, 275, 280, 280, 286, 286, 302, 302, 344, 344, 350, 350, 352, 352, 374, 374, 394, 394, 412, 412, 437, 437, 448, 448, 464, 464, 475, 475, 486, 486, 487, 487, 511, 511, 531, 531, 546, 546, 551, 551, 589, 589, 633, 633, 633, 633, 658, 658, 691, 691, 769, 769, 788, 788, 796, 796, 978, 978, 1006, 1006, 1047, 1047, 1054, 1054, 1057, 1057, 1068, 1068, 1127, 1127, 1129, 1129, 1150, 1150, 1158, 1158, 1161, 1161, 1187, 1187, 1206, 1206, 1229, 1229, 1232, 1232], "q = (1/2, 0, 1/2)": [59, 59, 75, 75, 93, 93, 100, 100, 107, 107, 110, 110, 112, 112, 124, 124, 134, 134, 144, 144, 150, 150, 157, 157, 172, 172, 175, 175, 178, 178, 189, 189, 192, 192, 205, 205, 215, 215, 227, 227, 246, 246, 258, 258, 263, 263, 275, 275, 285, 285, 291, 291, 297, 297, 340, 340, 350, 350, 354, 354, 372, 372, 399, 399, 412, 412, 432, 432, 450, 450, 462, 462, 468, 468, 488, 488, 491, 491, 513, 513, 533, 533, 540, 540, 543, 543, 595, 595, 629, 629, 632, 632, 644, 644, 690, 690, 766, 766, 786, 786, 817, 817, 976, 976, 1007, 1007, 1044, 1044, 1048, 1048, 1058, 1058, 1066, 1066, 1074, 1074, 1076, 1076, 1149, 1149, 1173, 1173, 1177, 1177, 1180, 1180, 1181, 1181, 1280, 1280, 1290, 1290], "q = (1/2, 1/2, 1/2)": [66, 66, 73, 73, 93, 93, 100, 100, 107, 107, 109, 109, 110, 110, 116, 116, 139, 139, 139, 139, 156, 156, 156, 156, 171, 171, 175, 175, 185, 185, 191, 191, 192, 192, 204, 204, 206, 206, 238, 238, 238, 238, 260, 260, 260, 260, 280, 280, 280, 280, 293, 293, 297, 297, 339, 339, 350, 350, 354, 354, 372, 372, 399, 399, 414, 414, 431, 431, 449, 449, 460, 460, 474, 474, 488, 488, 488, 488, 512, 512, 534, 534, 540, 540, 543, 543, 595, 595, 629, 629, 632, 632, 645, 645, 690, 690, 767, 767, 786, 786, 817, 817, 976, 976, 1007, 1007, 1044, 1044, 1048, 1048, 1058, 1058, 1066, 1066, 1075, 1075, 1076, 1076, 1149, 1149, 1174, 1174, 1176, 1176, 1180, 1180, 1180, 1180, 1281, 1281, 1289, 1289]}, "dispersion_cm-1": {"(ζ, 0, 0)": {"ζ = 0": [0, 0, 0, 21, 25, 62, 70, 76, 79, 86, 90, 92, 94, 100, 103, 103, 104, "…", 1225, 1228, 1234, 1235, 1240], "ζ = 1/4*": [16, 28, 36, 52, 65, 70, 76, 79, 87, 88, 89, 94, 99, 100, 110, "…", 1219, 1228, 1231, 1233, 1234], "ζ = 1/2": [31, 31, 61, 61, 71, 71, 80, 80, 90, 90, 102, 102, 109, 109, 116, 116, 122, 122, 130, 130, 143, 143, 153, 153, 161, 161, 173, 173, 185, 185, "…", 1163, 1163, 1187, 1187, 1206, 1206, 1229, 1229, 1233, 1233]}, "(0, ζ, 0)": {"ζ = 0": [0, 0, 0, 21, 24, 62, 70, 76, 79, 86, 90, 92, 94, 100, 103, 103, 104, "…", 1225, 1234, 1235, 1240, 1243], "ζ = 1/4*": [-14, 16, 18, 33, 39, 51, 71, 75, 79, 87, 89, 92, 93, 95, 98, "…", 1225, 1234, 1235, 1240, 1242], "ζ = 7/24*": [-14, 14, 20, 38, 42, 49, 69, 75, 79, 85, 90, 91, 92, 95, 99, "…", 1225, 1234, 1235, 1240, 1242], "ζ = 1/2": [-9, -9, 34, 34, 57, 57, 64, 64, 80, 80, 90, 90, 93, 93, 103, 103, 109, 109, 119, 119, 126, 126, 147, 147, 163, 163, 172, 172, 173, 173, "…", 1165, 1165, 1206, 1206, 1225, 1225, 1234, 1234, 1241, 1241]}, "(0, 0, ζ)": {"ζ = 0": [0, 0, 0, 21, 24, 62, 70, 76, 79, 86, 90, 92, 95, 100, 103, 103, 104, "…", 1225, 1228, 1234, 1240, 1319], "ζ = 1/8*": [-14, 21, 36, 37, 46, 63, 69, 80, 83, 84, 91, 95, 98, 98, 99, "…", 1207, 1237, 1244, 1262, 1319], "ζ = 1/4*": [16, 39, 55, 62, 63, 71, 71, 79, 80, 88, 94, 94, 105, 106, 108, "…", 1204, 1251, 1261, 1284, 1320], "ζ = 1/2": [33, 46, 47, 58, 66, 70, 77, 91, 93, 98, 104, 104, 105, 109, 117, "…", 1196, 1267, 1279, 1304, 1321]}}, "density_of_states": {"bin_width_cm-1": 100, "percent_of_modes": [8, 17, 14, 9, 11, 8, 5, 4, 1, 1, 9, 8, 3, 0], "percent_imaginary": "<0.1"}, "mean_frequency_cm-1": null, "zero_point_energy_meV_per_atom": null, "vibrational_entropy_J_per_K_mol_atoms": null, "isochoric_heat_capacity_J_per_K_mol_atoms": null}, "ground_state": {"method": "r²SCAN", "program": "our DFT code", "energy_above_hull_meV_per_atom": 11, "magnetic_order": "none"}, "notes_on_the_results": {"notes": ["The force constants are from frozen waves at 8 distinct wavevectors, on a superlattice that is at least 10 Å across. One more wave was calculated, where the interpolation was imaginary.", "For the interpolation, each force constant, apart from the dipoles' part, which is summed by Ewald's method, is shared among its pair's periodic images, with weights that fall as the seventh power of their distance, and the shares are then adjusted to meet Born and Huang's conditions of rotational invariance and zero stress. That leaves the modes at the superlattice's own wavevectors as they were calculated.", "Calculated apart, the lowest mode is 14i cm⁻¹ at q = (0, 1/3, 0), where the interpolation gives 14i.", "It isn't settled whether any mode is imaginary. The lowest calculated mode is 14i cm⁻¹ at q = (0, 1/3, 0). That mode's stiffness is within the calculation's noise of zero. It has 59% of its kinetic energy on O, 21% on Y and 15% on P. O moves furthest.", "The sums over the modes don't count as values, since they need every mode to be real, which is in doubt. With every imaginary mode taken as a real one of the same size, the sums over the zone give a mean frequency of 518 cm⁻¹, a zero-point energy of 96.4 meV per atom, and at 298 K an entropy of 16.7 and a heat capacity of 15.7 J/(K·mol of atoms). The lowest gap in the spectrum runs from 399 to 407 cm⁻¹.", "The dispersion's lines are in the reciprocal axes of the conventional cell, and run from Γ up to the wave that doubles the primitive cell. A point with * is interpolated, which is least sure for the lowest branches, and can make a real mode imaginary, or an imaginary one real. At ζ = 0 the longitudinal modes have their shift for that direction. Here the interpolation may well make the lowest modes too soft. Only the lowest and the highest modes are listed, and … stands for the rest."]}, "run_times": {"this_property": ["Our DFT code, r²SCAN single point, 370 runs: from 22 s (44 atoms, 32 k-points) to 4.5 min (132 atoms, 18 k-points) on 16 vCPUs, summing to 5.8 h.", "Our DFT code, r²SCAN DFPT permittivity and Born charges with their ground state (44 atoms, 18 k-points, further k-points of its own for the field's response): 45 s on 16 vCPUs (AMD EPYC).", "phonopy, phonon spectrum and thermal properties from given force constants (44 atoms): 30 s on 4 vCPUs (Intel Xeon).", "phonopy, phonon spectrum and thermal properties from given force constants (44 atoms): 98 s on 1 vCPU (Intel Xeon).", "phonopy, phonon density of states from given force constants (44 atoms): 10 s on 1 vCPU (Intel Xeon).", "phonopy, phonon dispersion from given force constants (44 atoms): 2 s on 1 vCPU (Intel Xeon).", "Together these used 94 vCPU-hours."]}}